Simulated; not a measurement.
{"formula": "RbLiBeF4", "space_group": "P6_3", "property": "relaxed structure and formation energy", "method": {"name": "r²SCAN", "program": "dft", "known_error": "On oxides and halides in our tests, it missed measured formation enthalpies by 0.07 eV per atom and volumes by 1% on average. Its competing phases and elements may have used any of our builds. Put on one zero, their energies agreed within 0.13 meV per atom in nine of ten, but about one magnetic run in fifty ended in another state."}, "notes": ["A learned potential took the relaxation's first steps, and DFT finished it. No distortion of lower symmetry was looked for, except any that an order of spins or orbitals brings, so the crystal may be unstable against one.", "The hull is built from a list of measured and predicted phases of these elements, in the same method. Most of those were relaxed by a learned potential and then loosely by DFT, which in a few left the potential's cell as it was.", "A label such as F1 counts that element's sites, in the structure's order.", "The formation energy is relative to bcc Rb, bcc Li, hcp Be and F₂ molecules.", "Our list of phases has no other structure of this formula, so none was compared.", "The gap of a halide in r²SCAN is typically 25 to 35% too narrow, by our tests."], "structure": {"cell": {"a": 5.143, "c": 8.765}, "sites": [["Rb", "2a", 0, 0, 0], ["Li", "2b", "1/3", "2/3", 0.1921], ["Be", "2b", "1/3", "2/3", 0.8037], ["F", "2b", "1/3", "2/3", 0.9816], ["F", "6c", 0.0366, 0.6436, 0.7482]], "relaxed_in": "r²SCAN", "before_relaxation": {"source": "a calculated one, made by putting other elements into a structure from the Materials Project or the Crystallography Open Database and relaxing it with the learned potential PET-OMat", "space_group": "P6_3", "cell": {"a": 5.244, "c": 8.963}, "sites": [["Rb", "2a", 0, 0, 0], ["Li", "2b", "1/3", "2/3", 0.1895], ["Be", "2b", "1/3", "2/3", 0.8026], ["F", "2b", "1/3", "2/3", 0.9793], ["F", "6c", 0.0363, 0.6393, 0.7475]]}}, "values": {"formation_energy_eV_per_atom": -3.334, "energy_above_hull_meV_per_atom": 0, "cohesive_energy_eV_per_atom": 4.71, "band_gap_eV": 7.81, "gap_is_direct": false, "least_direct_gap_eV": 7.85, "density_g_per_cm3": 2.93, "volume_Å3_per_atom": 14.34, "magnetic_order": "none", "dimensions_of_bonding": 3, "is_polar": true, "nearest_neighbours_Å": {"Be–F": 1.55, "Li–F": 1.84, "Rb–F": 2.91}, "neighbours": {"Rb": "9 F (3 at 2.91, 3 at 2.94 and 3 at 2.97 Å)", "Li": "4 F (3 at 1.84 and 1 at 1.85 Å) [LiF₄ tetrahedron, angles 106 to 113°]", "Be": "4 F (3 at 1.55 and 1 at 1.56 Å) [BeF₄ tetrahedron]", "F1": "1 Be at 1.56 Å, 1 Li at 1.85 Å and 3 Rb at 2.97 Å", "F2": "1 Be at 1.55 Å, 1 Li at 1.84 Å and 2 Rb at 2.91 and 2.94 Å"}, "shortest_distances_of_other_pairs_Å": {"Li–Be": 3.13, "Rb–Li": 3.41, "Rb–Be": 3.43}, "lowest_mixture_of_other_formulas": [{"formula": "RbLi2Be2F7", "space_group": "P2_1/c", "share_of_atoms": 0.571, "formation_energy_eV_per_atom": -3.367, "structure_is_from": "the Materials Project"}, {"formula": "Rb2BeF4", "space_group": "Pnma", "share_of_atoms": 0.333, "formation_energy_eV_per_atom": -3.31, "structure_is_from": "the Materials Project"}, {"formula": "LiF", "space_group": "Fm-3m", "share_of_atoms": 0.095, "formation_energy_eV_per_atom": -3.171, "structure_is_from": "the Materials Project"}], "energy_above_that_mixture_meV_per_atom": -5}, "notes_on_the_results": {"notes": ["Through its 4 F, Li shares corners with 4 Be. Through its 4 F, Be shares corners with 4 Li. That count leaves out Rb.", "The relaxed crystal is itself among the listed phases, one built by analogy with a form of KLiBeF₄.", "No moments survive from a start with parallel spins.", "The band gap is indirect, from a point near k = (0, 0, 0.3) to Γ. At their nearest, the two edges' k-points lie 0.22 Å⁻¹ apart. The least direct gap lies at a point near k = (0, 0, 0.04). Here k is in the reciprocal axes of the conventional cell."]}, "run_times": {"relaxation_and_ground_state": ["The learned potential PET-MAD, first guess at the structure, which DFT may not use (14 atoms): 9 s on 4 vCPUs (AMD EPYC).", "r²SCAN single point, 2 runs (14 atoms): 13 s (245 k-points) and 15 s (75 k-points, spin-polarised) on 4 vCPUs (Intel Xeon).", "r²SCAN relaxation (14 atoms, 75 k-points, 5 steps): 14 s on 4 vCPUs (Intel Xeon).", "r²SCAN single point with band energies, 3 runs (14 atoms, 75 k-points): from 8 s (bands at 6 k-points) to 15 s (bands at 60 k-points) on 4 vCPUs, summing to 34 s.", "Together these used 5.7 vCPU-minutes."]}}